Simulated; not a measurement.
{"formula": "CrNbSe4S", "space_group": "P2_1/m", "property": "plasma frequency and Fermi velocity", "method": {"name": "r²SCAN+rVV10", "program": "The DFT code and BoltzTraP2 26.3.1", "known_error": "In our tests on 28 metals, its plasma frequencies missed the measured ones by 13% in the median and were mostly too high, most of all in the magnets Fe and FeSn, at 1.7 and 2.6 times the measured."}, "notes": ["BoltzTraP2 interpolated the bands from 4074 irreducible k-points. The sums over the Fermi surface are at 300 K, without spin–orbit coupling. The plasma frequency is Drude's, unscreened. All electrons are taken to have one mean free path λ, which isn't calculated. Correlations that make electrons heavier are left out.", "These are the figures of the magnetic order that is given, and can change much with that order.", "The remaining notes are on the crystal's structure and ground state.", "Without a U, r²SCAN+rVV10 can turn an insulating sulfide or selenide with moments into a metal, as r²SCAN did GaV₄S₈ in our tests, though most such metals had no gap in HSE06 either.", "r²SCAN+rVV10 can give a metal moments that are too large, or that the real one lacks, and can choose the wrong order."], "caution": "The crystal's structure or ground state is in some doubt; see the notes after the results.", "values": {"plasma_frequency_eV": 1.52, "rms_fermi_velocity_1e5_m_per_s": 2.6, "resistivity_times_mean_free_path_1e-16_ohm_m2": 61.0, "lowest_plasma_frequency_eV": 0.6, "highest_plasma_frequency_eV": 2.31, "resistivity_times_mean_free_path_along_best_axis_1e-16_ohm_m2": 28.2, "resistivity_times_mean_free_path_along_worst_axis_1e-16_ohm_m2": 317, "spin_polarisation_of_current_percent": 22}, "structure": {"cell": {"a": 9.131, "b": 3.5, "c": 10.192, "beta": 115.61}, "sites": [["Cr", "2e", 0.0734, 0.25, 0.387], ["Nb", "2e", 0.7787, 0.25, 0.8745], ["Se", "2e", 0.1381, 0.25, 0.6505], ["Se", "2e", 0.324, 0.25, 0.9855], ["Se", "2e", 0.4609, 0.25, 0.2429], ["Se", "2e", 0.72, 0.25, 0.5886], ["S", "2e", 0.0247, 0.25, 0.1335]], "relaxed_in": "r²SCAN+rVV10", "starting_structure": "a calculated one, made by putting other elements into a structure from the Materials Project or the Crystallography Open Database and relaxing it with the learned potential PET-OMat"}, "ground_state": {"method": "r²SCAN+rVV10", "program": "dft", "energy_above_hull_meV_per_atom": 0, "magnetic_order": "ferromagnetic", "kind_of_order_is_decided_in_this_method": false}, "notes_on_the_results": {"notes": ["The plasma frequency is 2.31 eV along b, 1.09 at 7° from a and 0.60 at 7° from the normal to the ab plane, with a root mean square of 1.52.", "The resistivity times λ is 28.2 × 10⁻¹⁶ Ω m² along b, 95.1 at 5° from a and 317 at 5° from the normal to the ab plane, with a harmonic mean of 61.0.", "The mean plasma frequency is 1.19 eV for the majority spin and 0.95 eV for the minority spin, which add in squares. In these sums the two spins have 0.17 and 0.10 states per eV and atom, with root-mean-square velocities of 2.54 and 2.71 × 10⁵ m/s. With one relaxation time, the current's spin polarisation is 22%, in favour of the majority spin.", "The remaining notes are on the crystal's structure and ground state.", "The magnetic order is undecided, since the lowest states are too close to rank with confidence."]}, "run_times": {"this_property": ["r²SCAN+rVV10 single point with band energies, 18 runs (14 atoms, 384 k-points, spin-polarised): from 47 s (bands at 78 k-points) to 2.0 min (bands at 509 k-points) on 16 vCPUs (AMD EPYC), summing to 24 min.", "BoltzTraP2, band interpolation and Boltzmann transport, 4 runs (14 atoms, 10 bands): from 3 s (78 irreducible k-points) to 9 s (1,440 irreducible k-points) on 4 vCPUs (Intel Xeon), summing to 18 s.", "BoltzTraP2, band interpolation and Boltzmann transport (14 atoms, 10 bands, 4,074 irreducible k-points): 44 s on 32 vCPUs (AMD EPYC).", "Together these used 6.9 vCPU-hours."]}}